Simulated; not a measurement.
{"property": "core-level binding energies and their shifts (XPS)", "surface": "bare Ir(111)", "species": "SiH3(NSi2H6) (trisilylamine), after a reaction on the surface. It is split into H3NSi3 (bonded to the surface's Ir) and 6 × H (bonded to the surface's Ir). Within the adsorbate 6 Si–H bonds opened.", "structure_from": "r²SCAN+rVV10 in our DFT code relaxed it, after a search with a learned potential. That search was for the whole adsorbate and met this product on the way, so other products may lie lower, and the barrier to it wasn't calculated. In that functional it lies at -7.81 eV from the clean slab and the free adsorbate.", "series": ["Core levels of the products of the adsorption of the monoaminosilanes on bare Ir(111), changing the amino group", "Core levels of the products of the adsorption of SiH3(NSi2H6) on the close-packed faces of bare metals, changing the metal"], "slab": "The slab was cut from the bulk crystal, with 4 atomic layers. The lowest 2 are held at the bulk's places. Here its cell has 64 Ir, 3 Si, 9 H and N in all, on 1.02 nm², which makes 0.98 of the added species per nm².", "definition": "A binding energy is the energy that takes one electron out of that atom's core shell, with the other electrons relaxed and the nuclei held, as in the main line of an X-ray photoelectron spectrum (XPS). It counts from the Fermi level. For a shift from a gas, the clean face's work function is added. A shift is this line less the other, so that a positive one is a higher binding energy. Its initial-state part is the change in the depth of the shell's Kohn–Sham level without a hole, and its final-state part is the rest, which is negative where the hole is better screened. Satellites, multiplets and vibrations are left out.", "method": "Plane-wave PAW DFT in VASP 6.6.1, in r²SCAN, RPBE and PBEsol, all on that one structure, with a cutoff of 450 eV, real-space projectors, Gaussian smearing of 0.15 eV, a shifted 3×3 mesh, and the Coulomb kernel cut off across the vacuum. The PAW files are Ir, Si_GW, H and N_GW. Each energy is the difference of two self-consistent total energies, with and without the hole (ΔSCF). The hole is spherical and has no spin, and the rest of the core is frozen. The runs have no spin. The electron goes to the Fermi level. Our own classical correction, for a charge and its mirror image with the calculated dipole, takes out the repulsion of the hole's periodic images. Charges are Bader's, from critic2, and count the hole's own. They're only a rough guide to a shift, since a hole makes its atom's basin swell, and the border between two atoms of one element moves easily. So a species' gain of Bader electrons overstates what the hole draws from the slab, most of all where its atom is bonded to the surface. A bond here is a distance within about 0.4 Å of the sum of two covalent radii. For H that is 0.3 Å, so a line's fragment may be named without an H that bridges to the surface.", "scale": "The calculation gives only differences, so each functional is made to match one measured line of each element, which no shift depends on: Si 2p3/2 at 107.1 eV in SiH4 gas (our estimate from the 107.3 eV that Ozaki et al., 2016 give for Si 2p, which we take for the doublet's centre); N 1s at 405.52 eV in NH3 gas (as given by Jana and Herbert, 2023); Ir 4f7/2 at 60.8 eV from the Fermi level in iridium (as given by the X-Ray Data Booklet).", "known_errors": "Our lab check was on faces of metals, clean and with atoms or small molecules. r²SCAN missed 19 measured shifts of the substrate's own top atoms by 0.07 eV on average, or 20% of their mean size (RPBE by 0.06 eV and PBEsol by 0.06 eV), and by 0.1 at most, and had the right sign in 15 of the 15 of 0.2 eV or more. It missed 34 binding energies by 0.20 eV on average, or 0.05% (RPBE by 0.26 eV and PBEsol by 0.27 eV), and by 0.7 at most. In a change of those from one species or surface to another it missed by 0.29 eV, or 23% of the changes' mean size. That met our own marks. It had no case like this one, with such a species on this sort of substrate, so these values' errors may be larger. On the molecules by which we chose the PAW files, r²SCAN's shifts differed on average from those of all-electron PySCF, whose whole core relaxes, by 0.18 eV for Si (7%; 6 molecules; 0.11 eV in the final-state part alone) and 0.04 eV for N (1%; 8 molecules; 0.02 eV in the final-state part alone). No all-electron calculation has tested the frozen core of Ir. In tests on Al, Cu or Ru, a line moved by 0.02 eV on average and 0.07 at most with the holes twice as far apart, at the same coverage (6 holes, in PBEsol); by 0.01 eV on average and 0.02 at most with a finer k-mesh (6 holes, in PBEsol); by 0.04 eV on average and 0.14 at most with a cutoff of 600 eV and exact projectors (6 holes, in r²SCAN). At the top of a tall species the holes' distance moved one by 0.11 eV. No thicker slab of a metal was tested. No shift of a surface species from a free molecule was checked against measurements, and such a one also has the error of the face's vacuum level. The lines are for this coverage, and include the field of the species in the other cells. In three PBEsol tests outside metals, a quarter of the coverage moved a line by 0.14 to 0.37 eV, or 14 to 27% of the species' change to the vacuum level. A line also depends on its structure: bonds 0.02 Å shorter moved one molecule's Hf 4f by 0.22 eV.", "not_calculated": "The lines of 1 further sort of atom in or beside the species.", "substrate": {"about": "Its own lines are of a hole in a supercell of 64 atoms of the bulk crystal, at the slab's calculated lattice. The scales' crystals have lattices of their own, so even a pure metal's line can differ a little from the one that sets its scale.", "binding_energy_eV": {"Ir 4f7/2": {"r²SCAN": 60.81, "RPBE": 60.81, "PBEsol": 60.81}}, "clean_face's_work_function_eV": {"r²SCAN": 5.56, "RPBE": 5.35, "PBEsol": 5.64}, "work_function_with_the_species_in_r²SCAN_eV": 4.64}, "lines": [{"line": "Si 2p3/2", "atom": "Si1", "which_is": "Si in H3NSi3, bonded to H and N, and to 2 Ir of the surface", "atoms_like_it_with_itself": 2, "bond_lengths_ang": {"H": [1.48], "N": [1.81], "surface Ir": [2.31, 2.35]}, "height_over_the_clean_face's_outermost_heavy_atom_ang": 1.9, "binding_energy_eV": {"r²SCAN": 100.19, "RPBE": 100.2, "PBEsol": 100.24}, "shifts": [{"from": "free SiH3(NSi2H6)'s Si bonded to 3 H and N", "eV": {"r²SCAN": -1.41, "RPBE": -1.54, "PBEsol": -1.23}, "initial-state_part_in_r²SCAN_eV": 1.81, "final-state_part_in_r²SCAN_eV": -3.22}], "in_r²SCAN": {"bader_charge_without_and_with_the_hole_e": [2.31, 1.18], "species'_gain_of_bader_electrons_with_the_hole": 1.76, "correction_for_the_hole's_images_already_included_eV": 0.0}}, {"line": "N 1s", "atom": "N2", "which_is": "N in H3NSi3, bonded to 3 Si, and to Ir of the surface", "atoms_like_it_with_itself": 1, "bond_lengths_ang": {"Si": [1.81, 1.82, 1.82], "surface Ir": [2.2]}, "height_over_the_clean_face's_outermost_heavy_atom_ang": 2.2, "binding_energy_eV": {"r²SCAN": 397.47, "RPBE": 397.5, "PBEsol": 397.68}, "shifts": [{"from": "free SiH3(NSi2H6)'s N bonded to 3 Si", "eV": {"r²SCAN": -0.84, "RPBE": -0.95, "PBEsol": -0.68}, "initial-state_part_in_r²SCAN_eV": 2.26, "final-state_part_in_r²SCAN_eV": -3.1}], "in_r²SCAN": {"bader_charge_without_and_with_the_hole_e": [-2.09, -1.69], "species'_gain_of_bader_electrons_with_the_hole": 1.0, "correction_for_the_hole's_images_already_included_eV": -0.01}}, {"line": "Si 2p3/2", "atom": "Si3", "which_is": "Si in H3NSi3, bonded to H and N, and to 3 Ir of the surface", "atoms_like_it_with_itself": 1, "bond_lengths_ang": {"H": [1.48], "N": [1.82], "surface Ir": [2.32, 2.35, 2.65]}, "height_over_the_clean_face's_outermost_heavy_atom_ang": 1.9, "binding_energy_eV": {"r²SCAN": 100.19, "RPBE": 100.19, "PBEsol": 100.24}, "shifts": [{"from": "free SiH3(NSi2H6)'s Si bonded to 3 H and N", "eV": {"r²SCAN": -1.41, "RPBE": -1.54, "PBEsol": -1.23}, "initial-state_part_in_r²SCAN_eV": 1.83, "final-state_part_in_r²SCAN_eV": -3.24}], "in_r²SCAN": {"bader_charge_without_and_with_the_hole_e": [2.3, 1.15], "species'_gain_of_bader_electrons_with_the_hole": 1.76, "correction_for_the_hole's_images_already_included_eV": 0.0}}, {"line": "Ir 4f7/2", "atom": "Ir4", "which_is": "surface Ir bonded to 9 Ir, and to N and Si of the species", "atoms_like_it_with_itself": 1, "bond_lengths_ang": {"Ir": "2.64 to 2.80", "species N": [2.2], "species Si": [2.65]}, "height_over_the_clean_face's_outermost_heavy_atom_ang": 0.0, "binding_energy_eV": {"r²SCAN": 60.81, "RPBE": 60.79, "PBEsol": 60.78}, "shifts": [{"from": "the substrate's own line", "eV": {"r²SCAN": 0.0, "RPBE": -0.02, "PBEsol": -0.03}, "initial-state_part_in_r²SCAN_eV": -0.12, "final-state_part_in_r²SCAN_eV": 0.12}], "in_r²SCAN": {"bader_charge_without_and_with_the_hole_e": [0.0, -0.15], "correction_for_the_hole's_images_already_included_eV": 0.0}}, {"line": "Ir 4f7/2", "atom": "Ir5", "which_is": "surface Ir bonded to 2 H and 9 Ir", "atoms_like_it_with_itself": 1, "bond_lengths_ang": {"H": [1.88, 1.89], "Ir": "2.68 to 2.77"}, "height_over_the_clean_face's_outermost_heavy_atom_ang": 0.0, "binding_energy_eV": {"r²SCAN": 60.34, "RPBE": 60.36, "PBEsol": 60.35}, "shifts": [{"from": "the substrate's own line", "eV": {"r²SCAN": -0.47, "RPBE": -0.45, "PBEsol": -0.45}, "initial-state_part_in_r²SCAN_eV": -0.48, "final-state_part_in_r²SCAN_eV": 0.01}], "in_r²SCAN": {"bader_charge_without_and_with_the_hole_e": [-0.01, -0.16], "correction_for_the_hole's_images_already_included_eV": 0.0}}, {"line": "Ir 4f7/2", "atom": "Ir6", "which_is": "surface Ir bonded to H and 9 Ir, and to Si of the species", "atoms_like_it_with_itself": 5, "bond_lengths_ang": {"H": [1.6], "Ir": "2.67 to 2.87", "species Si": [2.36]}, "height_over_the_clean_face's_outermost_heavy_atom_ang": 0.2, "binding_energy_eV": {"r²SCAN": 60.81, "RPBE": 60.78, "PBEsol": 60.75}, "shifts": [{"from": "the substrate's own line", "eV": {"r²SCAN": 0.0, "RPBE": -0.03, "PBEsol": -0.06}, "initial-state_part_in_r²SCAN_eV": -0.3, "final-state_part_in_r²SCAN_eV": 0.3}], "in_r²SCAN": {"bader_charge_without_and_with_the_hole_e": [-0.39, -0.51], "range_of_the_like_atoms'_initial-state_shifts_from_this_one_eV": [-0.14, 0.02], "correction_for_the_hole's_images_already_included_eV": 0.0}}, {"line": "Ir 4f7/2", "atom": "Ir7", "which_is": "surface Ir bonded to 9 Ir, and to Si of the species", "atoms_like_it_with_itself": 1, "bond_lengths_ang": {"Ir": "2.65 to 2.79", "species Si": [2.31]}, "height_over_the_clean_face's_outermost_heavy_atom_ang": 0.1, "binding_energy_eV": {"r²SCAN": 60.46, "RPBE": 60.46, "PBEsol": 60.45}, "shifts": [{"from": "the substrate's own line", "eV": {"r²SCAN": -0.35, "RPBE": -0.35, "PBEsol": -0.36}, "initial-state_part_in_r²SCAN_eV": -0.48, "final-state_part_in_r²SCAN_eV": 0.13}], "in_r²SCAN": {"bader_charge_without_and_with_the_hole_e": [-0.5, -0.61], "correction_for_the_hole's_images_already_included_eV": 0.0}}], "agreement_of_the_functionals": {"shifts_whose_sign_they_agree_on": 5, "shifts_whose_sign_they_disagree_on": 0, "other_shifts_within_0.1_eV_of_zero_in_one_or_more": 2, "their_mean_span": "0.14 eV, or 22% of the shifts' mean size"}, "clean_face's_top_atoms'_binding_energies_in_r²SCAN_eV": ["Ir bonded to 9 Ir, 0.0 Å deep: 60.34", "Ir bonded to 12 Ir, 2.2 Å deep: 60.96"], "structure": {"about": "In Å, with z along the outward normal. The atoms with lines are numbered, and the rest of the species and the slab's nearest atoms follow.", "cell_ang": [[10.844, 0.0, 0.0], [-5.422, 9.391, 0.0], [0.0, 0.0, 20.0]], "atoms": ["Si1 0.00 0.00 0.00", "N2 -0.03 1.80 0.22", "Si3 -1.56 2.75 -0.01", "Ir4 -0.08 1.79 -1.98", "Ir5 2.62 -2.91 -1.90", "Ir6 1.30 4.20 -1.75", "Ir7 2.68 1.78 -1.89", "Si 1.58 2.61 -0.03", "H 2.13 2.90 1.32", "H 0.02 -0.62 1.35", "H -2.07 3.08 1.35", "H 1.22 4.69 -0.23", "H 3.94 -3.74 -0.84", "H 2.54 -1.35 -0.82", "H -2.01 -0.84 -0.24", "H -3.35 1.47 -0.24", "Ir 1.31 -0.57 -1.82", "Ir -1.44 4.16 -1.84", "Ir -2.86 1.78 -1.72", "Ir -1.48 -0.60 -1.72", "Ir -1.42 2.58 -4.11", "Ir -0.07 0.23 -4.11", "Ir 5.33 1.79 -1.95", "Ir 1.29 2.58 -4.12", "Ir 4.02 -0.53 -1.94", "Ir 2.63 6.50 -1.96", "Ir -0.04 6.52 -1.94", "Ir 1.29 -2.12 -4.12", "Ir 1.26 -5.23 -1.96", "Ir -0.08 -2.92 -1.96", "Ir 2.65 -4.47 -4.12", "Ir 3.99 2.59 -4.12", "Ir 2.64 0.23 -4.13", "Ir 4.00 -2.12 -4.12", "Ir 4.03 4.16 -1.87"]}, "run_times": ["the ground state of a slab in VASP, in PBEsol and then RPBE and then r²SCAN (77 atoms): 2,320 s on 16 vCPUs (AMD EPYC).", "a core hole of a slab in VASP, in PBEsol and then RPBE and then r²SCAN, 7 runs (77 atoms): 1,422 to 4,005 s each on 16 vCPUs (AMD EPYC, Intel Xeon)."]}